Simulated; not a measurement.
{"formula": "Li2TlCrF8", "space_group": "Cmmm", "property": "magnetic ground state among collinear orders", "method": {"name": "r²SCAN+U (U = 1 eV on Cr)", "program": "dft", "known_error": "On oxides and halides with a U in our tests, it told rightly whether a magnet has a net moment or is an antiferromagnet in 158 of 184, missed measured ordered moments by 0.3 μB on average, and gave an order to 10 of 11 that really have none. Its competing phases and elements may have used any of our builds. Put on one zero, their energies agreed within 0.13 meV per atom in nine of ten, but about one magnetic run in fifty ended in another state."}, "notes": ["The moments are spins alone, and a site's is that within a sphere whose radius is about 0.4 of its atom's shortest bond.", "The values with spin–orbit coupling rest on a further run, with no atom moved and the spins started along c. All the others leave it out.", "In our tests on five chlorides and bromides, the gap in r²SCAN with a U was up to 1.5 eV too narrow. We have tested no fluoride, whose gap may be several eV too narrow."], "caution": "Some of these results are doubtful; see the notes after them.", "structure": {"cell": {"a": 6.549, "b": 6.542, "c": 6.555}, "sites": [["Li", "4k", 0, 0, 0.2809], ["Tl", "2b", 0.5, 0, 0], ["Cr", "2c", 0.5, 0, 0.5], ["F", "4g", 0.1858, 0, 0], ["F", "4h", 0.2111, 0, 0.5], ["F", "8n", 0, 0.3018, 0.2814]], "relaxed_in": "r²SCAN+U (U = 1 eV on Cr)", "starting_structure": "a calculated one from the Alexandria database"}, "values": {"magnetic_order": "ferromagnetic", "kind_of_order_is_decided_in_this_method": false, "net_moment_μB_per_formula_unit": 3.0, "magnetisation_T": 0.25, "site_moments_μB": {"Cr": 2.39}, "with_spin_orbit": {"sizes_of_spin_moments_μB": {"Cr": 2.39}, "net_spin_moment_μB_per_formula_unit": 3.0}, "without_it_on_the_same_k_points": {"sizes_of_spin_moments_μB": {"Cr": 2.39}, "net_spin_moment_μB_per_formula_unit": 3.0}, "list_of_orders": [{"order": "spins opposed in half of the Cr–Cr pairs at 4.63 Å and all at 6.55 Å", "energy_meV_per_magnetic_atom": -0.2}, {"order": "spins opposed in none of the Cr–Cr pairs at 4.63 Å and 1/3 at 6.55 Å", "energy_meV_per_magnetic_atom": -0.2}, {"order": "spins opposed in half of the Cr–Cr pairs at 4.63 Å and 2/3 at 6.55 Å", "energy_meV_per_magnetic_atom": -0.1}, {"order": "spins opposed in all of the Cr–Cr pairs at 4.63 Å and 1/3 at 6.55 Å", "energy_meV_per_magnetic_atom": -0.1}, {"order": "parallel spins", "energy_meV_per_magnetic_atom": 0}]}, "ground_state": {"method": "r²SCAN+U", "program": "dft", "energy_above_hull_meV_per_atom": 31}, "notes_on_the_results": {"notes": ["By their coarse meshes of k-points, the list's energies can be several meV off.", "The lowest orders that were compared lie within 1 meV per magnetic atom of each other, so in this method the crystal would order only below about 10 K, if at all, unless other pairs of spins couple more strongly.", "The magnetic order is undecided, since the lowest states are too close to rank with confidence. One of them has opposed spins and no net moment, and the values are for another.", "No state is clearly lower than this one, of those found from seven collinear starts. The list's distances and energies, per Cr, are from rougher runs with fewer k-points, on the structure relaxed from parallel spins. With the full k-points, and relaxed only where that promised a gain, the best other state lies 0.2 meV per Cr lower. That is so slight that parallel spins are shown by convention. The gap depends on the order: in r²SCAN+U and on the same k-points, another state, with opposed spins and no net moment, has a gap that is 0.13 eV wider. The list leaves out further states, from +0.1 up."]}}